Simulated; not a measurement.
{"series": "Ions by the loss of H from CHCl2X, in the gas", "what_changes": "the ligand X", "about": "These values are gathered from the members' own records, and the series may have further members that aren't given here. A pair of members is compared in the methods that have both. The methods disagree on it if two put it in opposite orders, each by more than any stated margin, and it's otherwise too close to tell if one is within that margin. Signs are counted likewise. A percentage is null where the mean size is within the margin. Agreement between methods doesn't show that they're right.", "quantities": [{"quantity": "the threshold at 0 K of dissociative attachment, with the electron on what is lost, in eV", "methods_and_checks": ["A threshold is the least energy that an electron has to bring for the parts at rest, with no barrier or resonance calculated, and a negative one means that the step gives out energy. Single points in PySCF, in a triple-zeta basis with diffuse functions (quadruple zeta for CCSD(T)), on ωB97X-D3(BJ) structures, with a shared spin–orbit shift and, unless the value is vertical, zero-point energy. A member may never have been made. Each ion has the lowest form that any start reached. Other isomers weren't searched for, and may lie lower. Thresholds of attachment aren't checked against measurements."], "members": [{"member": "e⁻ + CHFCl2 → CFCl2 + H⁻ (X = F)", "ωB97M-V": 3.37, "PBE0-D3(BJ)": 3.34, "r²SCAN-D4": 3.19, "B2GP-PLYP-D3(BJ)": 3.52, "CCSD(T)": 3.43}, {"member": "e⁻ + CHCl2Br → CCl2Br + H⁻ (X = Br)", "ωB97M-V": 3.19, "PBE0-D3(BJ)": 3.17, "r²SCAN-D4": 3.02, "B2GP-PLYP-D3(BJ)": 3.35, "CCSD(T)": 3.25}, {"member": "e⁻ + CHCl2I → CCl2I + H⁻ (X = I)", "ωB97M-V": 3.15, "PBE0-D3(BJ)": 3.13, "r²SCAN-D4": 2.97, "B2GP-PLYP-D3(BJ)": 3.31, "CCSD(T)": 3.2}], "agreement": {"margin": 0.05, "all methods": {"on_each_member's_sign": {"agree": 3, "disagree": 0}, "on_each_pair's_order": {"agree": 2, "disagree": 0, "too_close_to_tell": 1}}, "PBE0-D3(BJ) against ωB97M-V": {"on_each_member's_sign": {"agree": 3, "disagree": 0}, "on_each_pair's_order": {"agree": 2, "disagree": 0, "too_close_to_tell": 1}, "mean_difference": -0.0233, "mean_absolute_difference_as_percent_of_the_mean_size": 0.7, "mean_absolute_difference_in_changes_between_members_as_percent_of_their_mean_size": 4.5}, "r²SCAN-D4 against ωB97M-V": {"on_each_member's_sign": {"agree": 3, "disagree": 0}, "on_each_pair's_order": {"agree": 2, "disagree": 0, "too_close_to_tell": 1}, "mean_difference": -0.177, "mean_absolute_difference_as_percent_of_the_mean_size": 5.5, "mean_absolute_difference_in_changes_between_members_as_percent_of_their_mean_size": 4.5}, "B2GP-PLYP-D3(BJ) against ωB97M-V": {"on_each_member's_sign": {"agree": 3, "disagree": 0}, "on_each_pair's_order": {"agree": 2, "disagree": 0, "too_close_to_tell": 1}, "mean_difference": 0.157, "mean_absolute_difference_as_percent_of_the_mean_size": 4.8, "mean_absolute_difference_in_changes_between_members_as_percent_of_their_mean_size": 4.5}, "CCSD(T) against ωB97M-V": {"on_each_member's_sign": {"agree": 3, "disagree": 0}, "on_each_pair's_order": {"agree": 2, "disagree": 0, "too_close_to_tell": 1}, "mean_difference": 0.0567, "mean_absolute_difference_as_percent_of_the_mean_size": 1.8, "mean_absolute_difference_in_changes_between_members_as_percent_of_their_mean_size": 4.5}}}, {"quantity": "the threshold at 0 K of dissociative ionisation, in eV", "methods_and_checks": ["A threshold is the least energy that an electron has to bring for the parts at rest, with no barrier or resonance calculated, and a negative one means that the step gives out energy. Single points in PySCF, in a triple-zeta basis with diffuse functions (quadruple zeta for CCSD(T)), on ωB97X-D3(BJ) structures, with a shared spin–orbit shift and, unless the value is vertical, zero-point energy. A member may never have been made. Each ion has the lowest form that any start reached. Other isomers weren't searched for, and may lie lower. The check that follows covers only the members that are marked as within it. On 16 measured thresholds of dissociative ionisation (of halomethanes, three hydrides and three carbonyls), ωB97M-V is off by a mean of 0.25 eV (2.1%), which passes the limit of 3% that was set beforehand, as do its trends."], "members": [{"member": "e⁻ + CHFCl2 → CFCl2⁺ + H + 2 e⁻ (X = F)", "note": "It's within the check.", "ωB97M-V": 12.22, "PBE0-D3(BJ)": 12.16, "r²SCAN-D4": 12.09, "B2GP-PLYP-D3(BJ)": 12.21, "CCSD(T)": 12.35}, {"member": "e⁻ + CHCl2Br → CCl2Br⁺ + H + 2 e⁻ (X = Br)", "note": "It's within the check.", "ωB97M-V": 11.86, "PBE0-D3(BJ)": 11.73, "r²SCAN-D4": 11.65, "B2GP-PLYP-D3(BJ)": 11.77, "CCSD(T)": 11.95}, {"member": "e⁻ + CHCl2I → CCl2I⁺ + H + 2 e⁻ (X = I)", "note": "It's within the check.", "ωB97M-V": 11.7, "PBE0-D3(BJ)": 11.55, "r²SCAN-D4": 11.45, "B2GP-PLYP-D3(BJ)": 11.57, "CCSD(T)": 11.73}], "agreement": {"margin": 0.05, "all methods": {"on_each_member's_sign": {"agree": 3, "disagree": 0}, "on_each_pair's_order": {"agree": 3, "disagree": 0}}, "PBE0-D3(BJ) against ωB97M-V": {"on_each_member's_sign": {"agree": 3, "disagree": 0}, "on_each_pair's_order": {"agree": 3, "disagree": 0}, "mean_difference": -0.113, "mean_absolute_difference_as_percent_of_the_mean_size": 1.0, "mean_absolute_difference_in_changes_between_members_as_percent_of_their_mean_size": 17.3}, "r²SCAN-D4 against ωB97M-V": {"on_each_member's_sign": {"agree": 3, "disagree": 0}, "on_each_pair's_order": {"agree": 3, "disagree": 0}, "mean_difference": -0.197, "mean_absolute_difference_as_percent_of_the_mean_size": 1.6, "mean_absolute_difference_in_changes_between_members_as_percent_of_their_mean_size": 23.1}, "B2GP-PLYP-D3(BJ) against ωB97M-V": {"on_each_member's_sign": {"agree": 3, "disagree": 0}, "on_each_pair's_order": {"agree": 3, "disagree": 0}, "mean_difference": -0.0767, "mean_absolute_difference_as_percent_of_the_mean_size": 0.6, "mean_absolute_difference_in_changes_between_members_as_percent_of_their_mean_size": 23.1}, "CCSD(T) against ωB97M-V": {"on_each_member's_sign": {"agree": 3, "disagree": 0}, "on_each_pair's_order": {"agree": 3, "disagree": 0}, "mean_difference": 0.0833, "mean_absolute_difference_as_percent_of_the_mean_size": 0.7, "mean_absolute_difference_in_changes_between_members_as_percent_of_their_mean_size": 19.2}}}, {"quantity": "the threshold at 0 K of dissociative attachment, with the electron on what remains, in eV", "methods_and_checks": ["A threshold is the least energy that an electron has to bring for the parts at rest, with no barrier or resonance calculated, and a negative one means that the step gives out energy. Single points in PySCF, in a triple-zeta basis with diffuse functions (quadruple zeta for CCSD(T)), on ωB97X-D3(BJ) structures, with a shared spin–orbit shift and, unless the value is vertical, zero-point energy. A member may never have been made. Each ion has the lowest form that any start reached. Other isomers weren't searched for, and may lie lower. Thresholds of attachment aren't checked against measurements."], "members": [{"member": "e⁻ + CHFCl2 → CFCl2⁻ + H (X = F)", "ωB97M-V": 2.06, "PBE0-D3(BJ)": 2.09, "r²SCAN-D4": 1.94, "B2GP-PLYP-D3(BJ)": 2.07, "CCSD(T)": 2.06}, {"member": "e⁻ + CHCl2Br → CCl2Br⁻ + H (X = Br)", "ωB97M-V": 1.85, "PBE0-D3(BJ)": 1.81, "r²SCAN-D4": 1.66, "B2GP-PLYP-D3(BJ)": 1.81, "CCSD(T)": 1.79}, {"member": "e⁻ + CHCl2I → CCl2I⁻ + H (X = I)", "ωB97M-V": 1.77, "PBE0-D3(BJ)": 1.7, "r²SCAN-D4": 1.54, "B2GP-PLYP-D3(BJ)": 1.72, "CCSD(T)": 1.69}], "agreement": {"margin": 0.05, "all methods": {"on_each_member's_sign": {"agree": 3, "disagree": 0}, "on_each_pair's_order": {"agree": 3, "disagree": 0}}, "PBE0-D3(BJ) against ωB97M-V": {"on_each_member's_sign": {"agree": 3, "disagree": 0}, "on_each_pair's_order": {"agree": 3, "disagree": 0}, "mean_difference": -0.0267, "mean_absolute_difference_as_percent_of_the_mean_size": 2.5, "mean_absolute_difference_in_changes_between_members_as_percent_of_their_mean_size": 34.5}, "r²SCAN-D4 against ωB97M-V": {"on_each_member's_sign": {"agree": 3, "disagree": 0}, "on_each_pair's_order": {"agree": 3, "disagree": 0}, "mean_difference": -0.18, "mean_absolute_difference_as_percent_of_the_mean_size": 9.5, "mean_absolute_difference_in_changes_between_members_as_percent_of_their_mean_size": 37.9}, "B2GP-PLYP-D3(BJ) against ωB97M-V": {"on_each_member's_sign": {"agree": 3, "disagree": 0}, "on_each_pair's_order": {"agree": 3, "disagree": 0}, "mean_difference": -0.0267, "mean_absolute_difference_as_percent_of_the_mean_size": 1.8, "mean_absolute_difference_in_changes_between_members_as_percent_of_their_mean_size": 20.7}, "CCSD(T) against ωB97M-V": {"on_each_member's_sign": {"agree": 3, "disagree": 0}, "on_each_pair's_order": {"agree": 3, "disagree": 0}, "mean_difference": -0.0467, "mean_absolute_difference_as_percent_of_the_mean_size": 2.5, "mean_absolute_difference_in_changes_between_members_as_percent_of_their_mean_size": 27.6}}}]}